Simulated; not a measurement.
{"formula": "C14H24Cl2N4O10", "space_group": "P-1", "property": "band gap", "method": {"name": "HSE06, without phonons or spin–orbit coupling, but for the values that name the coupling", "program": "dft", "known_error": "In our tests on crystals of molecules or rare-gas atoms, HSE06's gap was 2 to 4.6 eV narrower than our G₀W₀'s and 3.8 narrower than one measured band gap, though 0.3 above one edge of absorption."}, "notes": ["Coordinates of k are in the reciprocal axes of the conventional cell."], "structure": {"cell": {"a": 7.619, "b": 8.233, "c": 8.966, "alpha": 112.52, "beta": 105.98, "gamma": 94.65}, "sites": [["C", "2i", 0.0346, 0.4457, 0.229], ["C", "2i", 0.0765, 0.7485, 0.071], ["C", "2i", 0.1062, 0.236, 0.9417], ["C", "2i", 0.1134, 0.6409, 0.9245], ["C", "2i", 0.2133, 0.4246, 0.2295], ["C", "2i", 0.3083, 0.6183, 0.9318], ["C", "2i", 0.4404, 0.9384, 0.0201], ["H", "2i", -0.0133, 0.4695, 0.6533], ["H", "2i", 0.0601, 0.8482, 0.5964], ["H", "2i", 0.1401, 0.1529, 0.8302], ["H", "2i", 0.1871, 0.8182, 0.1934], ["H", "2i", 0.2488, 0.8748, 0.5678], ["H", "2i", 0.332, 0.4906, 0.3462], ["H", "2i", 0.3076, 0.486, 0.8389], ["H", "2i", 0.3072, 0.9777, 0.0204], ["H", "2i", 0.3254, 0.7452, 0.7714], ["H", "2i", 0.3927, 0.6391, 0.0599], ["H", "2i", 0.4633, 0.2827, 0.1153], ["H", "2i", 0.5106, 0.9407, 0.1447], ["O", "2i", 0.1669, 0.0728, 0.438], ["O", "2i", 0.1834, 0.82, 0.6206], ["O", "2i", 0.2924, 0.386, 0.5651], ["O", "2i", 0.4297, 0.1849, 0.3851], ["O", "2i", 0.4603, 0.1927, 0.658], ["N", "2i", 0.2488, 0.322, 0.0887], ["N", "2i", 0.404, 0.7514, 0.8887], ["Cl", "2i", 0.3387, 0.21, 0.5114]], "relaxed_in": "r²SCAN+rVV10", "starting_structure": "a measured one from the Crystallography Open Database"}, "values": {"band_gap_eV": 5.23, "gap_type": "direct", "valence_top_at": "zone-boundary point k = (0, 0.5, 0)", "conduction_bottom_at": "zone-boundary point k = (0, 0.5, 0)", "least_direct_gap_eV": 5.23, "band_gap_with_spin_orbit_eV": 5.23}, "ground_state": {"method": "r²SCAN+rVV10", "program": "dft", "energy_above_hull_meV_per_atom": 491, "band_gap_eV": 4.39, "magnetic_order": "none"}, "notes_on_the_results": {"notes": ["The valence bands are as high at the zone-boundary point k = (0, 0, 0.5), to within 0.01 eV.", "Spin–orbit coupling doesn't change the gap in r²SCAN on this structure, and so is taken not to change HSE06's.", "The remaining notes are on the crystal's structure and ground state.", "Its volume ends 6% smaller than in the measured structure from which it began. The calculation leaves out thermal and zero-point expansion."]}, "run_times": {"this_property": ["HSE06 single point with band energies (54 atoms, 12 k-points, bands at 6 k-points): 23 s on 16 vCPUs (AMD EPYC).", "r²SCAN single point, 2 runs (54 atoms): 9 s (3×3×3 k-mesh) and 16 s (96 k-points) on 16 vCPUs (AMD EPYC).", "r²SCAN single point with band energies, 2 runs (54 atoms, 3×3×3 k-mesh): 10 s (bands at 30 k-points) and 20 s (bands at 92 k-points) on 16 vCPUs (AMD EPYC).", "r²SCAN+SOC single point with band energies (54 atoms, 3×3×3 k-mesh, with a search for the band edges over many further k-points): 20 s on 16 vCPUs (AMD EPYC).", "Together these used 26 vCPU-minutes.", "Of these, the runs added for a study of the band edges with spin–orbit coupling (methods run: r²SCAN, r²SCAN+SOC) used 20 vCPU-minutes.", "A calculation may also rest on runs that weren't added for it."]}}